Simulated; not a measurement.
{"formula": "Y2Si2O7", "space_group": "P2_1/c", "property": "lattice thermal conductivity", "of": {"temperature_K": 600}, "method": {"name": "the phonons' Boltzmann equation with three-phonon, four-phonon and isotope scattering, and wave-like tunnelling between branches, on forces from r²SCAN", "program": "The DFT code, phono3py 4.13 and FourPhonon 1.3, with our own scripts for the force constants", "known_error": "In our test of r²SCAN near 300 K on 7 crystals with such strongly damped phonons, it was typically a factor of 1.4 from the measured value, and mostly too low."}, "notes": ["The crystal is taken as perfectly ordered, and any mixing of its elements on one kind of site, as in a solid solution, would usually lower the conductivity, and greatly if their masses differ widely.", "The conductivity is a mean over directions, for the perfect lattice as it is at 0 K, whether or not that survives to this temperature.", "The force constants were fitted to the forces in 70 randomly displaced supercells, with Born charges found by perturbation theory with r²SCAN.", "The strongest bonds set the cubic forces' share, which says little of a loosely held atom.", "The carriers' medians are weighted by the heat that each mode carries, and that of the free path needn't be the product of the other two. These medians follow whichever modes still carry the heat, so more scattering can raise them.", "Branches are counted from the lowest at each wavevector.", "The phonons' mesh has 315 wavevectors, and a listed mode's share of the heat is that of all its equivalent wavevectors together. The modes nearest Γ also stand for the longer waves that the mesh misses, so their shares, and those of the lowest frequencies, depend on the mesh. The four-phonon rates are sampled at random, so the lifetime and share of a mode that is scattered mostly that way can be far off.", "Tunnelling between branches is in the conductivity, and is left out of the shares of the heat and of the medians.", "The grains' walls are taken to scatter every phonon. The values by axis within one grain have the bulk crystal's tunnelling.", "An element's sites are numbered in the order in which the structure lists them.", "Wavevectors q are in the reciprocal axes of the conventional cell.", "The remaining notes are on the crystal's structure and ground state.", "The gap in r²SCAN is typically 20 to 30% too narrow, by our tests."], "caution": "Some of these results are doubtful; see the notes after them.", "values": {"conductivity_W_per_m_K": 3.1, "conductivity_by_axis_W_per_m_K": {"a": 2.9, "b": 3.1, "c": 3.2}, "principal_conductivities_W_per_m_K": [2.8, 3.1, 3.3], "isotopically_pure_conductivity_W_per_m_K": 3.1, "conductivity_in_100_nm_grains_W_per_m_K": 2.5, "conductivity_by_axis_within_one_100_nm_grain_W_per_m_K": {"a": 2.4, "b": 2.5, "c": 2.7}, "frequency_below_which_heat_is_carried_in_100_nm_grains_cm-1": {"50%": 85, "90%": 409}, "percent_of_heat_by_the_lowest_three_branches_in_100_nm_grains": 53, "lattice_thermal_diffusivity_mm2_per_s": 1.1, "isochoric_heat_capacity_MJ_per_m3_K": 2.84, "heat_carriers": {"median_free_path_nm": 15, "median_speed_km_per_s": 3.4, "median_lifetime_ps": 3.8, "percent_of_heat_capacity_that_carries_half_the_heat": 0.59}, "frequency_below_which_heat_is_carried_cm-1": {"50%": 70, "90%": 317}, "percent_of_heat_by_frequency_cm-1": {"0 to 100": 67, "100 to 200": 18, "200 to 300": 5, "300 to 400": 2, "400 to 500": 2, "500 to 600": 2, "over 600": 4}, "percent_of_heat_by_branch": {"1": 27, "2": 19, "3": 16, "4": 6, "5": 4, "6": 3, "7 to 66": 25}, "modes_that_carry_the_most_heat": [{"branch": 1, "at": "q = (0, 1/5, 0)", "equivalent_wavevectors": 2, "frequency_cm-1": 20, "speed_km_per_s": 3.1, "lifetime_ps": 62, "percent_of_heat": 3.2}, {"branch": 3, "at": "q = (1/9, 0, 0)", "equivalent_wavevectors": 2, "frequency_cm-1": 53, "speed_km_per_s": 6.5, "lifetime_ps": 10, "percent_of_heat": 3.1}, {"branch": 2, "at": "q = (1/9, 1/5, 0)", "equivalent_wavevectors": 4, "frequency_cm-1": 45, "speed_km_per_s": 5.2, "lifetime_ps": 9.5, "percent_of_heat": 3.0}, {"branch": 1, "at": "q = (1/9, 1/5, 0)", "equivalent_wavevectors": 4, "frequency_cm-1": 35, "speed_km_per_s": 3.4, "lifetime_ps": 22, "percent_of_heat": 3.0}, {"branch": 3, "at": "q = (0, 1/5, 0)", "equivalent_wavevectors": 2, "frequency_cm-1": 48, "speed_km_per_s": 7.4, "lifetime_ps": 9.9, "percent_of_heat": 2.8}, {"branch": 1, "at": "q = (1/9, 1/5, −1/7)", "equivalent_wavevectors": 4, "frequency_cm-1": 41, "speed_km_per_s": 4.0, "lifetime_ps": 14, "percent_of_heat": 2.7}, {"branch": 1, "at": "q = (0, 0, 1/7)", "equivalent_wavevectors": 2, "frequency_cm-1": 33, "speed_km_per_s": 4.1, "lifetime_ps": 18, "percent_of_heat": 2.5}, {"branch": 1, "at": "q = (1/9, 0, −1/7)", "equivalent_wavevectors": 2, "frequency_cm-1": 37, "speed_km_per_s": 4.4, "lifetime_ps": 17, "percent_of_heat": 2.3}], "heat_capacity_weighted_anharmonic_linewidth_percent_of_frequency": 4.1, "cubic_forces_at_classical_thermal_displacements_percent_of_harmonic": 19, "four_phonon_percent_of_heat_carrying_phonons_scattering": 19, "tunnelling_percent_of_conductivity": 20}, "structure": {"cell": {"a": 4.701, "b": 10.852, "c": 5.595, "beta": 96.09}, "sites": [["Y", "4e", 0.388, 0.1507, 0.5927], ["Si", "4e", 0.1405, 0.6118, 0.3566], ["O", "2a", 0, 0, 0], ["O", "4e", 0.1178, 0.2019, 0.2512], ["O", "4e", 0.2946, 0.5513, 0.135], ["O", "4e", 0.3771, 0.6823, 0.5399]], "relaxed_in": "r²SCAN", "starting_structure": "a calculated one from the Materials Project"}, "ground_state": {"method": "r²SCAN", "program": "dft", "energy_above_hull_meV_per_atom": 0, "magnetic_order": "none"}, "notes_on_the_results": {"notes": ["The direction of the lowest principal value lies 23° from a.", "The conductivity would be 25% higher without four-phonon scattering, and unchanged in the relaxation-time approximation.", "Our own correction for the longest sound waves, which phono3py's mesh samples poorly, gives 12% of the conductivity.", "Tunnelling isn't calculated again for the mean values without four-phonon scattering, with one isotope of each element and in grains, but is held at 0.62 W/(m K).", "By the fitted force constants, the lowest optical mode at Γ is 67 cm⁻¹, with 66% of its kinetic energy on Y, 23% on O (11% on O2 and 10% on O4) and 11% on Si; and the lowest mode of the waves that double the cell, at q = (0, 1/2, 0), is 46 cm⁻¹, with 58% of its kinetic energy on Y, 28% on O and 14% on Si.", "At 600 K its phonons are strongly damped. Heat then also shifts their frequencies, which is left out, and can change the value by a third or more.", "A separate calculation of its harmonic spectrum, by frozen waves, found no imaginary mode at its own wavevectors."]}, "run_times": {"this_property": ["Drawing of randomly displaced supercells: 2 s on 4 vCPUs (AMD EPYC).", "r²SCAN single point, 64 runs: from 7 s (110 atoms, 2 k-points) to 26 s (110 atoms, 6 k-points) on 16 vCPUs (AMD EPYC), summing to 12 min.", "r²SCAN single point, 10 runs: from 12 s to 21 s (both of those: 88 atoms, 2 k-points) on 4 vCPUs (AMD EPYC), summing to 3.0 min.", "r²SCAN DFPT permittivity and Born charges with their ground state (22 atoms, 40 k-points, further k-points of its own for the field's response): 23 s on 4 vCPUs (AMD EPYC 9R45).", "phono3py and FourPhonon, phonon Boltzmann transport with three-phonon scattering and randomly sampled four-phonon processes, after a fit of force constants to given forces (22 atoms, 315 three-phonon q-points): 7.5 min on 16 vCPUs (AMD EPYC).", "Together these used 5.5 vCPU-hours."]}}